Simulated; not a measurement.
{"formula": "SbTeSe4", "space_group": "P2/m", "property": "one free layer's structure and bands, and the energy to peel it off the crystal", "method": {"name": "r²SCAN+rVV10", "program": "dft", "known_error": "In our tests its exfoliation energies lay within the wide scatter of measurements for three crystals and 35% under the one measurement for a fourth, and of gapless layers only graphene has been compared, whose work function it put 0.3 eV too low."}, "notes": ["The layer's values leave out spin–orbit coupling.", "The shortest contact between the crystal's layers is Se–Se.", "The layer was relaxed with about 14 Å of vacuum between its images, keeping its symmetry, and wasn't tested for distortions or unstable vibrations. Its cell is converged to about 0.3% by its stress, with any steps made between relaxations in fixed cells.", "The space group and the ground state are the bulk crystal's, as are the sizes of the errors in the later notes, though their warnings about the method hold for the layer too."], "values": {"exfoliation_energy_meV_per_Å2": 21.2, "exfoliation_energy_meV_per_atom": 92, "layer_band_gap_eV": 0.0, "layer_states_at_fermi_level_per_eV_per_atom": 0.49, "layer_work_function_eV": 5.39, "layer_magnetic_order": "none", "layer_thickness_between_outermost_nuclei_Å": 3.35, "layer_strain_when_freed_percent": {"least": -0.4, "greatest": -0.2}, "layer_spacing_in_the_crystal_Å": 6.2, "shortest_contact_between_layers_Å": 3.54}, "structure": {"free_layer": {"layer_group_in_its_standard_setting": "p2/m11", "cell": {"a": 3.857, "b": 6.736, "gamma": 90.0}, "columns": ["element", "x", "y", "height_Å"], "atoms": [["Sb", 0.0, 0.0, 0.0], ["Te", 0.5, 0.5, 0.0], ["Se", 0.0, 0.332, -1.676], ["Se", 0.5, 0.8334, -1.664], ["Se", 0.5, 0.1666, 1.664], ["Se", 0.0, 0.668, 1.676]], "relaxed_in": "r²SCAN+rVV10"}, "bulk_crystal": {"cell": {"a": 6.763, "b": 3.866, "c": 6.637, "beta": 110.94}, "sites": [["Sb", "1a", 0, 0, 0], ["Te", "1e", 0.5, 0.5, 0], ["Se", "2m", 0.2365, 0, 0.7294], ["Se", "2n", 0.2613, 0.5, 0.2702]], "relaxed_in": "r²SCAN+rVV10", "starting_structure": "a calculated one from the Alexandria database"}}, "ground_state": {"method": "r²SCAN+rVV10", "program": "dft", "energy_above_hull_meV_per_atom": 39, "magnetic_order": "none"}, "run_times": {"this_property": ["r²SCAN+rVV10 single point, 7 runs (6 atoms, 1,232 k-points): 12 to 19 s each on 16 vCPUs (AMD EPYC), summing to 1.8 min.", "r²SCAN+rVV10 single point, 2 runs (6 atoms, cell with vacuum): 11 s (112 k-points) and 14 s (135 k-points) on 4 vCPUs (AMD EPYC).", "r²SCAN+rVV10 relaxation in a fixed cell, 4 runs (6 atoms, 112 k-points, cell with vacuum): from 7 s (5 steps) to 13 s (4 steps) on 16 vCPUs (AMD EPYC), summing to 42 s.", "r²SCAN+rVV10 single point with band energies (6 atoms, 135 k-points, bands at 150 k-points, cell with vacuum): 15 s on 16 vCPUs (AMD EPYC).", "Together these used 45 vCPU-minutes."]}}